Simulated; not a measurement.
{"formula": "TaFe2", "space_group": "P6_3/mmc", "property": "relaxed structure and ground state", "method": {"name": "PBE", "program": "dft", "in_general": "The crystal is relaxed with density functional theory in a plane-wave PAW code, using PBE, a GGA functional, with spin. DFT starts from a learned potential's guess (PET-MAD or PET-OMat) where that lies near the starting structure, and from the starting structure too where the guess goes far. A few collinear magnetic orders are tried wherever a moment survives, and the relaxation keeps the starting symmetry unless such an order lowers it. All this is at 0 K, for perfectly ordered crystals, without zero-point energy, spin–orbit coupling, a Hubbard U or long-range dispersion forces."}, "caution": "Some of these results are doubtful; see the notes after them.", "values": {"volume_Å3_per_atom": 12.98, "density_g_per_cm3": 12.48, "formation_energy_eV_per_atom": -0.22, "band_gap_eV": 0.0, "magnetic_order": "ferrimagnetic", "net_spin_moment_μB_per_formula_unit": 0.77, "largest_atomic_spin_moment_μB": 1.52}, "structure": {"cell": {"a": 4.778, "c": 7.877}, "sites": [["Ta", "4f", "1/3", "2/3", 0.064], ["Fe", "2a", 0, 0, 0], ["Fe", "6h", 0.8306, 0.6612, 0.25]], "relaxed_in": "PBE", "starting_structure": "a calculated one from the Materials Project", "before_relaxation": {"space_group": "P6_3/mmc", "cell": {"a": 4.865, "c": 7.906}, "sites": [["Ta", "4f", "1/3", "2/3", 0.0577], ["Fe", "2a", 0, 0, 0], ["Fe", "6h", 0.8307, 0.6614, 0.25]]}}, "notes_on_the_results": {"notes": ["Relaxed TaFe₂: space group P6_3/mmc, 12 atoms in the primitive cell, 12.98 Å³ per atom, 12.48 g/cm³", "Neighbours: Ta has 12 Fe (9 at 2.80 and 3 at 2.82 Å) and 4 Ta (1 at 2.93 and 3 at 2.94 Å). Fe1 has 6 Fe at 2.42 Å and 6 Ta at 2.80 Å [icosahedron]. Fe2 has 6 Fe (2 at 2.35, 2 at 2.42 and 2 at 2.43 Å) and 6 Ta (4 at 2.80 and 2 at 2.82 Å) [icosahedron].", "Formation energy: −0.220 eV per atom, from bcc Ta (space group Im-3m) and ferromagnetic bcc Fe (space group Im-3m).", "Magnetism: undecided, since the lowest states are too close to rank with confidence. One has opposed spins and no net moment, and the results here are for another, which is ferrimagnetic, with a net moment of 0.77 μB per formula unit (μ₀M = 0.231 T). Spins are parallel out to 2.35 Å, and opposed in half of the Fe1–Fe2 pairs at 2.42 Å and in none of the Fe2–Fe2 pairs at 2.43 Å. The moments within atomic spheres, whose radii are about 0.4 of each atom's shortest bond and so grow with it, are Ta 0.02 and −0.11; Fe1 1.21; Fe2 1.52 and −1.19 μB.", "This is the lowest state found from 31 collinear starts. On the structure relaxed from parallel spins, rougher runs with fewer k-points give the states these energies in meV per Fe, by the share of pairs that are opposed: this order (none of Fe2–Fe2 at 2.37 Å, half of Fe1–Fe2 at 2.41 Å, none of Fe1–Fe1 at 3.92 Å, none of Fe2–Fe2 at 4.15 Å and all at 4.16 Å), −7.3; none of Fe2–Fe2 at 2.37 Å, half of Fe1–Fe2 at 2.41 Å, all of Fe1–Fe1 at 3.92 Å, none of Fe2–Fe2 at 4.15 Å and all at 4.16 Å, −4.3; parallel, 0; all of Fe2–Fe2 at 2.37 Å, all at 4.15 Å and all at 4.16 Å (1.2 μB on only half of the Fe), +14.6. With each relaxed and with the full k-points, this state lies 9.3 meV per Fe below parallel spins. The list leaves out further states, from +1.0 up.", "This order shifts atoms by up to 0.02 Å, which is averaged out in the structure above.", "Band gap (PBE): none, so it is a metal. The density of states at the Fermi level, averaged over about 0.1 eV, is 1.18 per eV per atom. Its spin polarisation is 1%, in favour of the minority spin."]}, "run_times": {"this_calculation": ["PBE single point, 17 runs (12 atoms): from 5 s (75 k-points, spin-polarised) to 36 s (847 k-points, spin-polarised) on 4 vCPUs (AMD EPYC), summing to 4.8 min.", "PBE single point, 5 runs (spin-polarised): from 8 s (24 atoms, 120 k-points, light settings) to 32 s (12 atoms, 847 k-points) on 16 vCPUs, summing to 94 s.", "PBE relaxation, 8 runs (spin-polarised): from 8 s (12 atoms, 320 k-points, 6 steps) to 78 s (24 atoms, 128 k-points, 6 steps) on 16 vCPUs, summing to 3.5 min.", "PBE single point, 16 runs (spin-polarised, light settings): from 22 s to 9.2 min (both of those: 12 atoms, 320 k-points) on 16 vCPUs, summing to 53 min.", "PBE single point, 7 runs (12 atoms, spin-polarised, light settings): from 19 s (245 k-points) to 4.7 min (320 k-points) on 4 vCPUs (AMD EPYC), summing to 14 min.", "PBE single point, with its SCF unconverged, 2 runs (12 atoms, 320 k-points, spin-polarised, light settings): 5.3 to 6.8 min each on 4 vCPUs (AMD EPYC).", "PBE single point with band energies (12 atoms, 847 k-points, bands at 138 k-points, spin-polarised): 24 s on 16 vCPUs (AMD EPYC).", "Together these used 18 vCPU-hours."]}}